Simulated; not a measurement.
{"formula": "TmCd", "space_group": "Pm-3m", "property": "the elastic constants, and the bulk, shear and Young's moduli", "method": {"name": "small strains, starting from the crystal as relaxed in vdW-DF3-opt2", "program": "VASP 6.6.1", "run_in": "vdW-DF3-opt2", "as_run": ["VASP strained the relaxed crystal, in vdW-DF3-opt2."], "in_general": "The cell is strained slightly along each independent direction, its atoms are relaxed, and the elastic constants are read from the stresses, in the ground state's own method and magnetic order. The moduli are Hill's means for a dense polycrystal at 0 K. They say how a perfect crystal gives at first, and nothing of when it yields or breaks. Our DFT code, VASP or ABINIT gives the forces and stresses, and our own scripts fit the constants to them. Outside our DFT code they also relax the atoms, and they correct VASP's stress for its cutoff.", "caveats": ["Our PAW files hold the 4f electrons of Tm in the core, as those of a trivalent ion, so its 4f moments and levels are left out unless a method treats that shell by name."]}, "notes": ["VASP strained the relaxed crystal, in vdW-DF3-opt2."], "caution": "Some of these results are doubtful; see the notes after them.", "structure": {"cell": {"a": 3.65}, "sites": [["Tm", "1a", 0, 0, 0], ["Cd", "1b", 0.5, 0.5, 0.5]], "relaxed_in": "vdW-DF3-opt2", "starting_structure": "a measured one from the Crystallography Open Database"}, "values": {"bulk_modulus_in_GPa": 67, "shear_modulus_in_GPa": 29, "Young's_modulus_in_GPa": 77}, "notes_on_the_results": {"notes": ["Elastic constants in GPa (atoms relaxed under strains of about 2%): C₁₁ = 85.5, C₁₂ = 57.5, C₄₄ = 48.0.", "A polycrystal, by Hill's mean: bulk modulus 66.9 GPa, shear modulus 29.4 GPa, Young's modulus 76.9 GPa, Poisson's ratio 0.31. The crystal is so anisotropic that the mean is only a rough guide, since Reuss's and Voigt's bounds put the shear modulus between 24.3 and 34.4 GPa."]}, "run_times": {"this_calculation": ["The learned potential PET-OMat, finite-difference Hessian to precondition DFT's relaxation, 2 runs (2 atoms): 1 to 2 s each on 4 vCPUs (Intel Xeon).", "VASP, vdW-DF3-opt2 relaxation in a fixed cell for the elastic constants, 2 runs (2 atoms, 22×22×22 k-mesh, 1 step): 2.1 to 2.8 min each on 16 vCPUs (AMD EPYC).", "Together these used 79 vCPU-minutes."]}}